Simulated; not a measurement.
{"formula": "NdMnO3", "space_group": "Pnma", "property": "band gap", "method": {"name": "HSE06, without phonons or spin–orbit coupling", "program": "our DFT code", "known_error": "In our tests on 44 magnetic insulators of 3d metals, HSE06 missed the measured gap, mostly an edge of absorption, by 0.7 eV on average, and was usually too wide."}, "notes": ["The least direct gap is taken within one spin.", "HSE06's band edges were sought on its k-mesh, at points where the ground state's bands lie at or near their edges, and where its own levels pointed to a narrower gap. So a place that symmetry doesn't fix is usually taken from those bands, and is only rough.", "Real 4f levels can lie within the gap, and absorb light below it.", "HSE06 can hold up moments and open a false gap in a compound that is really a metal, as many with one d electron or a mixed valence are.", "Coordinates of k are in the reciprocal axes of the conventional cell.", "The remaining notes are on the crystal's structure and ground state.", "Nd is calculated as trivalent, with its 4f electrons held in the core, so their moment and levels are left out. Its PAW file is pslibrary's, regenerated with an added f projector that was set by agreement with VASP.", "r²SCAN+U can choose the wrong magnetic order, or give one to a crystal that really has none."], "structure": {"cell": {"a": 5.852, "b": 7.595, "c": 5.435}, "sites": [["Nd", "4c", 0.0709, 0.25, 0.4853], ["Mn", "4a", 0, 0, 0], ["O", "4c", 0.4769, 0.25, 0.5907], ["O", "8d", 0.1838, 0.5456, 0.7145]], "relaxed_in": "r²SCAN+U (U = 1.7 eV on Mn)", "starting_structure": "a calculated one from the Materials Project"}, "values": {"band_gap_eV": 1.51, "gap_type": "indirect, but nearly direct", "valence_top_at": "near k = (0, 0, 0.21)", "conduction_bottom_at": "Γ", "least_direct_gap_eV": 1.54, "least_direct_gap_at": "Γ", "sizes_of_the_largest_moments_within_atomic_spheres_μB": {"Mn": 3.34}}, "measured": ["Measured: ordered moment 4.1 μB (orthorhombic perovskite, for Mn, 2 K, A-type antiferromagnetic Mn order, neutron powder diffraction).", "Measured: ordered moment 3.22 μB (for Mn, 1.5 K, neutron powder diffraction)."], "ground_state": {"method": "r²SCAN+U", "program": "our DFT code", "energy_above_hull_meV_per_atom": 0, "band_gap_eV": 0.18, "magnetic_order_without_4f_moments": "ferromagnetic"}, "notes_on_the_results": {"notes": ["At their nearest, the two edges' k-points lie 0.25 Å⁻¹ apart.", "Both edges belong to the majority spin.", "The remaining notes are on the crystal's structure and ground state.", "The crystal's relaxation began in space group P2_1/c with 20 atoms in the primitive cell, and ended within 0.03 Å of the higher symmetry of space group Pnma.", "The gap depends on the magnetic order: on the k-points of the final runs in r²SCAN+U, an order with opposed spins at +5.6 meV per Mn has a gap about 1.1 eV wider than the given order's."]}, "run_times": {"this_property": ["Our DFT code, HSE06 single point with band energies, 2 runs (20 atoms, 36 k-points, spin-polarised): 4.6 min (bands at 5 k-points) and 7.3 min (bands at 8 k-points) on 16 vCPUs (AMD EPYC)."]}}